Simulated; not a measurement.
{"formula": "Cs2Te3", "space_group": "Cmc2_1", "property": "point defect", "of": {"defect": "F on Te's site", "site": ["Te", "8b", 0.2495, 0.3326, 0.8516]}, "method": {"name": "HSE06 supercell at one k-point, with the atoms held where r²SCAN+rVV10 left them after a search in PBEsol, and corrected for its size", "program": "VASP 6.6.1, with our DFT code for the band gap and the permittivities, and pydefect 0.10.1 for the correction"}, "notes": ["Charges from +1 to −1 were calculated, in a supercell of 50 atoms whose images lie 12.1 Å apart. There, at one mean-value k-point, away from Γ, VASP relaxed twelve defect structures with PBEsol, and then, with r²SCAN+rVV10, the best at each charge that the defect held. A relaxation stops, often at its first step in the second functional, once it is predicted to gain under 4 meV more in the first or 8 meV in the second, and that gain is counted. One that runs out of steps may have up to 50 meV left. The size correction (after Kumagai and Oba) uses a static permittivity of 6.0 to 14.5 by axis. Of two sites it is on the one that is lowest at a charge of +1, by 1.39 eV in PBEsol. Its other charges were started only there, and on another site its levels may differ.", "Only the nearest neighbours are listed, so longer bonds may be left out.", "The remaining notes are on the crystal's structure and ground state.", "Without spin–orbit coupling, a narrow gap in r²SCAN+rVV10 of a compound of Sb, Te, Hg or Tl can be too wide as well as too narrow."], "values": {"host_band_gap_eV": 1.16, "stable_charges": [1, 0, -1], "transition_levels": [{"charges": "+1/0", "above_valence_band_eV": 0.51, "below_conduction_band_eV": 0.65}, {"charges": "0/-1", "above_valence_band_eV": 0.81, "below_conduction_band_eV": 0.36}]}, "structure": {"cell": {"a": 8.581, "b": 12.132, "c": 8.567}, "sites": [["Cs", "4a", 0, 0.0802, 0], ["Cs", "4a", 0, 0.4095, 0.2168], ["Te", "4a", 0, 0.2808, 0.6539], ["Te", "8b", 0.2495, 0.3326, 0.8516]], "relaxed_in": "r²SCAN+rVV10", "starting_structure": "a calculated one from the Materials Project"}, "ground_state": {"method": "r²SCAN+rVV10", "program": "our DFT code", "energy_above_hull_meV_per_atom": 0, "magnetic_order": "none"}, "notes_on_the_results": {"notes": ["VASP then ran HSE06 on three of the defect's structures and on the perfect cell, with the atoms held. Those are the states that were stable in r²SCAN or might become so, and the hybrid hasn't tested any other charge. The valence-band top is the perfect cell's highest level, moved by r²SCAN's step from its k-point to the true top, and the gap of 1.2 eV is HSE06's by our DFT code. These values leave out spin–orbit coupling, which narrows the ground state's gap by 0.05 eV.", "As the Fermi level rises through the gap, the defect's charge goes from +1 to 0, then −1. (+1/0) lies 0.51 eV above the valence-band top and 0.65 eV below the conduction-band bottom. (0/−1) lies 0.81 eV above the valence-band top and 0.36 eV below the conduction-band bottom.", "Counting from the valence-band top, the study from r²SCAN+rVV10's energies, in the same gap, has (+1/0) at 0.55 eV; (0/−1) at 0.82 eV.", "At a charge of +1, it has 3 Cs at 2.72 to 2.93 Å, where Te had 1 Te at 2.80 Å (of which 1 Te is now 4.33 Å away), and lies 1.5 Å off the site, and one Te atom has moved 0.9 Å away from the defect's site. At a charge of 0, with one unpaired electron and 73% of the atoms' spin on three Te, it has 3 Cs at 2.69 to 2.73 Å, where Te had 1 Te at 2.80 Å (of which 1 Te is now 4.13 Å away), and lies 1.8 Å off the site. At a charge of −1, it has 3 Cs at 2.67 to 2.72 Å, where Te had 1 Te at 2.80 Å (of which 1 Te is now 4.04 Å away), and lies 1.9 Å off the site."], "on_the_method": {"known_error": "Twenty donors' levels were 0.13 eV from measured ones on average, but the eight deeper than 0.1 eV were 0.3 off and the worst 1.2."}}, "run_times": {"this_property": ["Our DFT code, r²SCAN single point, 2 runs (10 atoms): 14 s (3×3×3 k-mesh) and 29 s (90 k-points) on 4 vCPUs (AMD EPYC).", "Our DFT code, r²SCAN single point with band energies (10 atoms, 60 k-points, bands at 78 k-points): 23 s on 16 vCPUs (AMD EPYC).", "Our DFT code, r²SCAN single point with band energies (10 atoms, 60 k-points, bands at 17 k-points): 37 s on 4 vCPUs (AMD EPYC).", "Our DFT code, HSE06 single point with band energies (10 atoms, 48 k-points, bands at 3 k-points): 2.4 min on 32 vCPUs (Intel Xeon).", "Our DFT code, r²SCAN single point with band energies (10 atoms, 48 k-points, bands at 4 k-points): 20 s on 4 vCPUs (AMD EPYC).", "Our DFT code, r²SCAN DFPT Γ-point phonons, permittivity and Born charges with their ground state (10 atoms, 60 k-points, 240-point k-mesh for the density and further k-points of its own for the field's response): 5.3 min on 16 vCPUs (Intel Xeon).", "pydefect, finite-size charge corrections, 12 runs: 2 to 3 s each on 4 vCPUs, summing to 27 s.", "Its runs, timed or not, include those on the perfect crystal, and the semilocal search for the defect's structures."]}}